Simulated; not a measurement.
{"formula": "HfS2", "space_group": "R-3m", "property": "point defect", "of": {"defect": "O on S's site", "site": ["S", "6c", 0, 0, 0.2106]}, "method": {"name": "r²SCAN+rVV10 supercell at one k-point, searched from several starting structures in PBEsol, corrected for its size, and set against HSE06's band edges", "program": "VASP 6.6.1, with our DFT code for the band edges and the permittivity, and pydefect 0.10.1 for the correction", "known_error": "This sort of defect wasn't checked systematically, but donors' levels deeper than 0.1 eV were 0.4 eV from measured ones on average, and anion vacancies' 0.6 eV; formation energies were 0.5 eV off for Schottky and Frenkel pairs, nearly all in halides, and a like calculation of neutral oxygen vacancies was 0.8 eV off."}, "notes": ["Charges from +2 to −2 were calculated, in a supercell of 48 atoms whose images lie 9.6 Å apart. There, at one mean-value k-point, away from Γ, VASP relaxed 16 defect structures with PBEsol, and then, with r²SCAN+rVV10, the best at each charge that the defect held. A relaxation stops, often at its first step in the second functional, once it is predicted to gain under 4 meV more in the first or 8 meV in the second, and that gain is counted. One that runs out of steps may have up to 50 meV left. The size correction (after Kumagai and Oba) uses a static permittivity of 5 to 36 by axis. Of two sites it is on the one that is lowest at a charge of 0, by 0.03 eV in PBEsol. Its other charges were started only there, and on another site its levels may differ.", "O₂ is taken as no richer than at 1000 K and 1 bar, and all else is at 0 K.", "An electron that might trap itself beside it wasn't sought. Only the nearest neighbours are listed, so longer bonds may be left out.", "The remaining notes are on the crystal's structure and ground state.", "The gap in r²SCAN+rVV10 is typically 20 to 30% too narrow, by our tests."], "caution": "Some of these results are doubtful; see the notes after them.", "structure": {"cell": {"a": 3.632, "c": 35.655}, "sites": [["Hf", "6c", 0, 0, 0.0824], ["S", "6c", 0, 0, 0.2106], ["S", "6c", 0, 0, 0.3755]], "relaxed_in": "r²SCAN+rVV10", "starting_structure": "a calculated one from the Alexandria database"}, "values": {"host_band_gap_eV": 1.82, "stable_charges": [0], "transition_levels": [], "formation_energy_with_fermi_level_at_valence_band_top_eV": {"0": 0.56}, "formation_energy_with_fermi_level_in_mid_gap_eV": 0.56, "growth_for_these_energies": {"favours_the_defect": "most", "chemical_potentials_from_elements_at_0_K_eV": {"O": -3.32, "S": -0.17}, "in_equilibrium_with": ["solid HfOS from the Materials Project"]}}, "ground_state": {"method": "r²SCAN+rVV10", "program": "our DFT code", "energy_above_hull_meV_per_atom": 0, "magnetic_order": "none"}, "notes_on_the_results": {"notes": ["Aligned by the mean electrostatic potential, HSE06's valence-band top lies 0.31 eV below r²SCAN+rVV10's, and its conduction-band bottom 0.19 eV above r²SCAN+rVV10's, whose gap is 1.32 eV with the supercell's settings. These values leave out spin–orbit coupling, which hardly changes the ground state's gap. Unless it is said below, a deep level stays put while those edges move, so its depth changes by that edge's shift.", "The defect is neutral at every Fermi level, with no level in the gap.", "At a charge of 0, it has 3 Hf at 2.10 Å, where S had 3 Hf at 2.54 Å, and lies 0.7 Å off the site.", "With the Fermi level at the valence-band top, the formation energy is 2.29 eV at a charge of +2. By these runs that charge is never stable, and in a larger cell the defect may not keep it."]}, "run_times": {"this_property": ["Our DFT code, r²SCAN single point, 2 runs (6 atoms): 6 s (100 k-points) and 9 s (338 k-points) on 4 vCPUs (AMD EPYC).", "Our DFT code, r²SCAN single point with band energies, 4 runs (6 atoms): from 6 s (100 k-points, bands at 39 k-points) to 9 s (100 k-points, bands at 61 k-points) on 4 vCPUs (AMD EPYC), summing to 29 s.", "Our DFT code, HSE06 single point with band energies, 2 runs (6 atoms, 128 k-points): 23 s (bands at 1 k-point) and 40 s (bands at 2 k-points) on 16 vCPUs (AMD EPYC).", "Our DFT code, r²SCAN DFPT Γ-point phonons, permittivity and Born charges with their ground state (6 atoms, 128 k-points, further k-points of its own for the field's response): 25 s on 16 vCPUs (AMD EPYC).", "pydefect, finite-size charge corrections, 20 runs: 2 to 4 s each on 4 vCPUs (AMD EPYC), summing to 65 s.", "Its runs, timed or not, include those on the perfect crystal, and any on an element, but not those behind its hull of competing phases."]}}